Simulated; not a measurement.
{"formula": "Tb5Mg24", "space_group": "I-43m", "property": "orbital make-up of the electronic states", "method": {"name": "r²SCAN, with Löwdin's projections of the states", "program": "our DFT code", "known_error": "In our tests on 61 crystals, our DFT code and VASP agreed within 0.05 eV on a centre and 1 point on a share nine times in ten, but another choice of orbitals often changes a share by 10 to 60% of itself, and typically moves a centre by 0.1 eV, or by 0.3 for an early metal's d and 0.7 for a metal's p."}, "notes": ["Our DFT code projects the states on free atoms' orbitals, made orthogonal by Löwdin's method, and our own script averages over energy, so counts and shares are approximate.", "A shell's centre is the mean energy of the middle 80% of its filled states, over all its element's atoms, and its marks are the means around their 10% and 90% points. Its count includes its share of the bonds, so a formally empty shell has one too.", "Energies are from the Fermi level, and states are counted down to −17 eV. A shell may have gaps between its marks, so its centre is a mean and needn't be a level. Weight in a distant band can pull a mark far out, and the centre too.", "Densities of states are of both spins, and are converged to about 5%, except beside narrow peaks and in dips. Those at the Fermi level are averaged over about 0.1 eV, so beside a steep edge they take in its tail.", "The d shell of Tb is wide enough to take in part of the neighbours' states, so its weight in the filled states and at the Fermi level can be too high.", "The remaining notes are on the crystal's structure and ground state.", "Tb is calculated as trivalent, with its 4f electrons held in the core, so their moment and levels are left out. Its PAW file is pslibrary's, regenerated with an added f projector that was set by agreement with VASP."], "caution": "Some of these results are doubtful; see the notes after them.", "values": {"filled_shells": {"Tb 5d": {"electrons_per_atom": 2.8, "centre_eV": -1.25, "lower_mark_eV": -3.3, "upper_mark_eV": -0.2}}, "states_at_the_fermi_level_per_eV_per_atom": 0.61, "mean_states_per_eV_per_atom_in_ranges_from_the_fermi_level": {"−1.5 to 0 eV": 0.55, "−0.3 to 0 eV": 0.61, "0 to 0.3 eV": 0.66, "0 to 1.5 eV": 0.61}, "shares_at_the_fermi_level_percent": {"Tb 5d": 47, "the rest": 53}, "states_at_the_fermi_level_per_eV_per_atom_of_its_element": {"Tb 5d": 1.68}}, "structure": {"cell": {"a": 11.25}, "sites": [["Tb", "2a", 0, 0, 0], ["Tb", "8c", 0.1873, 0.1873, 0.1873], ["Mg", "24g", 0.09, 0.09, 0.7187], ["Mg", "24g", 0.1434, 0.1434, 0.468]], "relaxed_in": "r²SCAN", "starting_structure": "a calculated one from the Materials Project"}, "ground_state": {"method": "r²SCAN", "program": "our DFT code", "energy_above_hull_meV_per_atom": 13, "magnetic_order_without_4f_moments": "none"}, "notes_on_the_results": {"notes": ["Within 1.5 eV of the Fermi level the density of states, per eV and atom and averaged over about 0.1 eV, is highest (0.90) at +1.30 eV. Within 1.5 eV of the Fermi level it is lowest (0.30) at +0.75 eV.", "The rest of the states lies in shells that aren't named, such as most elements' outer s, or in no orbital, as between the atoms. At the Fermi level it is so large that the named shells are a poor description. Most metals' empty p shells aren't projected on, so their neighbours' counts and shares take in part of that weight."]}, "run_times": {"this_property": ["Our DFT code, r²SCAN single point with density of states (29 atoms, 5×5×5 k-mesh, 9×9×9 k-mesh for the density of states): 1.7 min on 16 vCPUs (AMD EPYC)."]}}